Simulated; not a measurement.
{"formula": "PuP2H8Cl6", "space_group": "Fm-3m", "property": "effective masses", "method": {"name": "r²SCAN+rVV10 without spin–orbit coupling or phonons, as the bare bands' conductivity masses, averaged over each edge's carriers at 300 K", "program": "The DFT code and BoltzTraP2 26.3.1", "known_error": "Our tests don't cover masses that fail their checks, or that are from a gap under 0.1 eV."}, "notes": ["Carrier masses, by BoltzTraP2 on the DFT code's bands in r²SCAN+rVV10 without spin–orbit coupling, whose gap is 0.89 eV. They are averaged over the carriers in all of a band edge's valleys at 300 K, with one relaxation time, and over magnetic domains. The figures in these notes are only a guide, and aren't given as values.", "Values are capped at 50 mₑ. A heavier mass is only rough, and the interpolation's noise can make it far too light.", "In reality an actinide's 5f bands are much changed by spin–orbit coupling and by correlation, which are left out, so the figures for any edge that is made of them are only a rough guide.", "The remaining notes are on the crystal's structure and ground state.", "A partly filled 5f shell has several states in r²SCAN, and a calculation can end in one that is up to 0.1 eV per atom above the lowest, with another gap and another ranking of the magnetic orders.", "r²SCAN puts the filled 5f levels of plutonium too high and the empty ones too low, so the real gap may be much wider than r²SCAN's.", "With spin–orbit coupling a gap in r²SCAN+rVV10 is usually too narrow, so it needn't be nearer the real one than the gap without.", "r²SCAN+rVV10 can choose the wrong magnetic order, or give one to a crystal that really has none."], "caution": "Some of these results are doubtful; see the notes after them.", "structure": {"cell": {"a": 10.65}, "sites": [["Pu", "4a", 0, 0, 0], ["P", "8c", 0.25, 0.25, 0.25], ["H", "32f", 0.3258, 0.3258, 0.3258], ["Cl", "24e", 0.2433, 0, 0]], "relaxed_in": "r²SCAN+rVV10", "starting_structure": "a calculated one, made by putting other elements into a structure from the Materials Project or the Crystallography Open Database and relaxing it with the learned potential PET-OMat"}, "values": {"electron_mass_mₑ": null, "hole_mass_mₑ": null}, "ground_state": {"method": "r²SCAN+rVV10", "program": "dft", "energy_above_hull_meV_per_atom": 24, "magnetic_order": "antiferromagnetic"}, "notes_on_the_results": {"notes": ["Electrons: 8.37 mₑ in all directions. Their density-of-states mass, with all bands and valleys, is 11.6 mₑ. At the edge's own wavevector, the next band of its spin lies 0.09 eV higher. Among the states within 0.1 eV of the edge, that vertical distance falls to zero.", "Holes: over 38000 mₑ in all directions. Their density-of-states mass, with all bands and valleys, is 25.5 mₑ. At the edge's own wavevector, the next band of its spin lies 0.50 eV lower. Among the states within 0.1 eV of the edge, that vertical distance falls to about 0.48 eV.", "The magnetic cell is twice as large as the crystal's primitive cell. That folds the bands, so the next band can be the same one, brought from another wavevector.", "The interpolation failed our checks on a uniform k-mesh of 96 points, so these masses are from one of 1,792, with any finer points near the band edges.", "These masses aren't settled, since they fail our usual checks: the holes' interpolated slopes are too far from the calculated ones.", "The remaining notes are on the crystal's structure and ground state.", "The ground state's moments on plutonium are the spins alone, without the orbital moments that spin–orbit coupling brings. The real moments on plutonium, and their order, may be quite different, or they may vanish.", "The spins lie 7.5 Å or more apart and hardly couple, so they would be paramagnetic at all but the lowest temperatures."]}, "run_times": {"this_property": ["r²SCAN+rVV10 single point with band energies, 40 runs (34 atoms, 64 k-points, spin-polarised): from 27 s (bands at 1 k-point) to 6.4 min (bands at 462 k-points) on 16 vCPUs (Intel Xeon), summing to 2.0 h.", "BoltzTraP2, band interpolation and Boltzmann transport, 2 runs (34 atoms, 10 bands): 3 s (170 irreducible k-points) and 4 s (498 irreducible k-points) on 4 vCPUs (Intel Xeon).", "BoltzTraP2, band interpolation and Boltzmann transport, 2 runs (34 atoms, 10 bands): 78 s (1,650 irreducible k-points) and 11 min (6,500 irreducible k-points) on 32 vCPUs.", "Together these used 39 vCPU-hours."]}}